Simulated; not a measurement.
{"formula": "Ac2PtZn3", "space_group": "Pmm2", "property": "optical response and colour of a metal", "method": {"name": "r²SCAN", "program": "dft", "known_error": "In our tests on 21 metals, its reflectance near 633 nm missed the measured one by 4 percentage points in the median, but by 19 to 28 in copper, TiN and AuAl₂, and in an earlier test by 38 in VN."}, "notes": ["The spectrum is that of independent particles, without local fields or spin–orbit coupling. The free electrons' damping isn't calculated, but taken as 0.1 eV. The transitions between bands are smeared by 0.1 eV, and their lifetimes, which would smooth peaks and dips, are left out.", "A reflectance is a flat surface's at normal incidence, and the colour is that of its mirror reflection in daylight. They and ε are means over polarisations. The film is free-standing and has that mean ε, and the sunlight is AM1.5G. The sphere is far smaller than the wavelength, and a value for a range is a mean over photon energy. The dip is the lowest clear local minimum from 390 to 750 nm, and its place is only rough.", "The lowest plasmon is taken as the first energy at which ε₁ rises through zero with an ε₂ under 2, or under 5 if that zero is sharp. The strongest peak of energy loss can lie far higher. Over 8 eV ε₁ often grazes zero, so the plasmon can be many eV wide, and another zero could have counted. Its energy hasn't been tested against measurement."], "values": {"unscreened_plasma_energy_of_free_electrons_eV": 3.84, "least_unscreened_plasma_energy_over_polarisations_eV": 3.44, "polarisation_of_plasmon_and_onset": "along a", "lowest_plasmon_eV": 11.13, "interband_onset_eV": null, "reflectance_percent": {"450 nm": 42, "550 nm": 70, "633 nm": 73, "650 nm": 73}, "permittivity_at_633_nm": {"ε1": -14, "ε2": 12}, "dip_in_reflectance": {"wavelength_nm": 420, "reflectance_percent": 36}, "interband_ε2": {"0.5 eV": 101, "0.75 eV": 80, "1 eV": 54, "1.25 eV": 37, "1.5 eV": 20, "2 eV": 11, "3 eV": 6.9, "5 eV": 4.5}, "plasmonic_quality_−ε1/ε2_at_633_nm": 1.1, "colour_CIELAB": {"L*": 86, "a*": -5, "b*": 24, "C*": 24}, "sunlight_absorbed_by_an_opaque_piece_percent": 31, "daylight_through_a_10_nm_film_percent": 41, "width_of_hyperbolic_range_eV": 0.0, "absorption_of_a_small_sphere_in_water_um2_per_um3": {"400 to 700 nm": 29, "700 to 1350 nm": 3.7}, "mean_interband_ε2_from_800_to_2500_nm": 56}, "structure": {"cell": {"a": 4.165, "b": 4.526, "c": 7.874}, "sites": [["Ac", "1a", 0, 0, 0], ["Ac", "1b", 0, 0.5, 0.4682], ["Pt", "1c", 0.5, 0, 0.3179], ["Zn", "1c", 0.5, 0, 0.6545], ["Zn", "1d", 0.5, 0.5, 0.1444], ["Zn", "1d", 0.5, 0.5, 0.8125]], "relaxed_in": "r²SCAN", "starting_structure": "a calculated one from the Alexandria database"}, "ground_state": {"method": "r²SCAN", "program": "dft", "energy_above_hull_meV_per_atom": 8, "magnetic_order": "none"}, "notes_on_the_results": {"notes": ["The DFT code found the electrons' ground state again for the spectrum, with its own PAW datasets, at the structure that an earlier build had relaxed. The spectrum's ε₁ includes, at each photon energy, the part from the empty bands above those that are summed, and from the atoms' cores where their datasets allow that.", "The free electrons' plasma energy is 3.84 eV (4.1 along a, 3.4 along b and 3.9 along c). The plasmon is given for light polarised along a, where the crystal conducts best. That polarisation's ε₁ first rises through zero at 2.94 eV, but with an ε₂ of 6.5 that is too damped to count as a plasmon. The lowest zero that is sharp, or has little loss, is the plasmon at 11.13 eV.", "Up to 8 eV, the mean ε₂ of the transitions between bands has a local peak of 8.9 at 3.5 eV. For light polarised along a, the ε₂ of the transitions between bands is already over 1 at 0.3 eV, the lowest energy that is looked at, so no onset is given. A clear window, in which it stays under 1 just above the plasmon, is looked for only where the plasmon lies under 5 eV.", "At 633 nm, depending on the polarisation, it reflects 68% along a, 77% along b and 75% along c, a contrast of 9 points.", "Between 0.5 and 5 eV, a small sphere of it in water absorbs with its most prominent peak at 2.64 eV, where its cross-section for each volume is 53 μm² per μm³ and ε is −3.7 + 3.9i for the polarisation that absorbs most. By 5 eV that cross-section has risen further, to 102. The sphere's plasmon needs ε₁ near −3.5 and a small ε₂.", "From 2.86 eV to 3.54 eV, ε₁ is negative for one polarisation and positive for another, and that is the widest of several such stretches. But to count as hyperbolic it has to be larger in size than ε₂ in both, and no such range is 0.05 eV wide. Within that stretch it comes nearest at 2.97 eV, where ε is 0.27 + 6.6i along a, −1.7 + 7.5i along b and 1.4 + 6.1i along c.", "ε₁ only grazes zero at the plasmon of 11.13 eV, so a small change in ε₁ would remove that crossing. At energies just above the plasmon it stays under 0.02, and it turns negative again at 11.36 eV. Its widest positive stretch after that is from 11.88 eV to 23.26 eV."]}, "run_times": {"this_property": ["r²SCAN single point with independent-particle optics (6 atoms, 392 k-points, 73 empty bands, k·p interpolation between 196 of the k-points): 58 s on 16 vCPUs (Intel Xeon)."]}}